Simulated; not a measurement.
{"formula": "LiAg5F8", "space_group": "C2", "property": "band gap", "method": {"name": "HSE06, without phonons or spin–orbit coupling", "program": "dft", "known_error": "We have no test on such magnets, and in our tests on 44 magnetic insulators of 3d metals HSE06 missed the measured gap by 0.7 eV on average."}, "notes": ["Coordinates of k are in the reciprocal axes of the conventional cell.", "The remaining notes are on the crystal's structure and ground state.", "r²SCAN can choose the wrong magnetic order, or give one to a crystal that really has none."], "caution": "The crystal's structure or ground state is in some doubt; see the notes after the results.", "values": {"band_gap_eV": 1.42, "gap_type": "indirect", "valence_top_at": "Γ", "conduction_bottom_at": "zone-boundary point k = (1, 0, 0)", "least_direct_gap_eV": 1.54, "least_direct_gap_at": "zone-boundary point k = (1, 0, 0)", "sizes_of_the_largest_moments_within_atomic_spheres_μB": {"Ag": 0.57, "F": 0.11}}, "structure": {"cell": {"a": 9.539, "b": 6.957, "c": 6.952, "beta": 126.56}, "sites": [["Li", "2a", 0, 0, 0], ["Ag", "2b", 0, 0.8988, 0.5], ["Ag", "4c", 0.1684, 0.5063, 0.9445], ["Ag", "4c", 0.214, 0.2442, 0.5304], ["F", "4c", 0.0439, 0.8172, 0.8395], ["F", "4c", 0.0933, 0.2065, 0.7848], ["F", "4c", 0.1528, 0.4643, 0.2327], ["F", "4c", 0.2494, 0.0509, 0.2759]], "relaxed_in": "r²SCAN", "starting_structure": "a calculated one from the Alexandria database"}, "ground_state": {"method": "r²SCAN", "program": "dft", "energy_above_hull_meV_per_atom": 33, "band_gap_eV": 0.44, "magnetic_order": "antiferromagnetic", "kind_of_order_is_decided_in_this_method": false}, "notes_on_the_results": {"notes": ["The remaining notes are on the crystal's structure and ground state.", "The crystal's relaxation began in space group I-4 with 14 atoms in the primitive cell, and didn't keep that symmetry.", "Against the structure on which the magnetic orders were first compared, the lowest one's relaxation strains the crystal by up to 10.9% and shifts atoms by up to 0.86 Å."]}, "run_times": {"this_property": ["HSE06 single point with band energies (14 atoms, 45 k-points, bands at 9 k-points, spin-polarised): 36 s on 16 vCPUs (AMD EPYC)."]}}